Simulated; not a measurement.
{"formula": "CsRb2Au3", "space_group": "P4/mmm", "property": "effective masses", "method": {"name": "r²SCAN without spin–orbit coupling or phonons, as the bare bands' conductivity masses, averaged over each edge's carriers at 300 K", "program": "The DFT code and BoltzTraP2 26.3.1", "known_error": "In our tests against HSE06 with spin–orbit coupling, r²SCAN's mean masses were 8% off for the electrons of 12 semiconductors and 13% off for the holes of nine, which were mostly too light."}, "notes": ["A carrier's mass is the harmonic mean over directions.", "The distance to the next band is the least at one k-point, among the states within 0.1 eV of the edge.", "Spin–orbit coupling on its heavy atoms can change the masses markedly.", "The remaining notes are on the crystal's structure and ground state.", "In an intermetallic compound, boride, carbide or silicide of a transition metal, the gap in r²SCAN can be too wide as well as too narrow."], "values": {"electron_mass_mₑ": 0.27, "electron_masses_by_direction_mₑ": {"in the ab plane": 0.23, "along c": 0.41}, "electron_density_of_states_mass_mₑ": 0.53, "effective_density_of_conduction_states_at_300_K_per_cm3": 9.8e+18, "conduction_bottom_at": "X", "distance_to_the_next_conduction_band_eV": 1.02, "hole_mass_mₑ": 0.21, "hole_masses_by_direction_mₑ": {"in the ab plane": 0.21, "along c": 0.2}, "hole_density_of_states_mass_mₑ": 0.2, "effective_density_of_valence_states_at_300_K_per_cm3": 2.2e+18, "valence_top_at": "A", "distance_to_the_next_valence_band_eV": 1.0}, "structure": {"cell": {"a": 4.156, "c": 12.449}, "sites": [["Cs", "1a", 0, 0, 0], ["Rb", "2g", 0, 0, 0.338], ["Au", "1d", 0.5, 0.5, 0.5], ["Au", "2h", 0.5, 0.5, 0.1791]], "relaxed_in": "r²SCAN", "starting_structure": "a calculated one from the Alexandria database"}, "ground_state": {"method": "r²SCAN", "program": "dft", "energy_above_hull_meV_per_atom": 19, "magnetic_order": "none"}, "run_times": {"this_property": ["r²SCAN single point with band energies, 2 runs (6 atoms, 50 k-points): 12 s (bands at 40 k-points) and 26 s (bands at 114 k-points) on 4 vCPUs (Intel Xeon).", "r²SCAN single point with band energies, 4 runs (6 atoms, 50 k-points): from 7 s (bands at 249 k-points) to 11 s (bands at 320 k-points) on 16 vCPUs, summing to 36 s.", "BoltzTraP2, band interpolation and Boltzmann transport (6 atoms, 2 bands, 557 irreducible k-points): 13 s on 4 vCPUs (AMD EPYC).", "Together these used 13 vCPU-minutes."]}}